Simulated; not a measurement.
{"formula": "RbGdTe2", "space_group": "R-3m", "property": "Bader charges", "method": {"name": "r²SCAN+rVV10, with Bader's analysis of the density", "program": "our DFT code", "known_error": "In our tests on over 100 crystals, our DFT code's and VASP's mean charges of an element differed by 0.01 e in the median, and by about 0.3 e at most, in perchlorates, where our DFT code's match a calculation with all the electrons."}, "notes": ["A Bader charge is not an oxidation state: in a salt it's usually smaller, and in an alloy it also counts how the atoms share the space.", "Our own script averages the atoms' charges, and gives any maximum of the density on a bond between two like atoms of a non-metal or metalloid to those atoms.", "The values leave out spin–orbit coupling.", "The remaining notes are on the crystal's structure and ground state.", "The gap in r²SCAN+rVV10 is typically 20 to 30% too narrow, by our tests.", "With spin–orbit coupling a gap in r²SCAN+rVV10 is usually too narrow, so it needn't be nearer the real one than the gap without.", "r²SCAN+rVV10 can choose the wrong magnetic order, or give one to a crystal that really has none."], "values": {"mean_charges_e": {"Rb": 0.78, "Gd": 1.78, "Te": -1.28}, "mean_basin_volumes_Å3": {"Rb": 29.7, "Gd": 19.1, "Te": 50.4}}, "structure": {"cell": {"a": 4.526, "c": 25.294}, "sites": [["Rb", "3a", 0, 0, 0], ["Gd", "3b", 0, 0, 0.5], ["Te", "6c", 0, 0, 0.2345]], "relaxed_in": "r²SCAN+rVV10", "starting_structure": "a calculated one from the Alexandria database"}, "ground_state": {"method": "r²SCAN+rVV10", "program": "our DFT code", "energy_above_hull_meV_per_atom": 0, "magnetic_order": "antiferromagnetic"}, "run_times": {"this_property": ["Our DFT code, r²SCAN+rVV10 single point with Bader charges (8 atoms, 128 k-points, spin-polarised): 17 s on 16 vCPUs (AMD EPYC)."]}}